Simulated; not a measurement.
{"formula": "CaNi2Sb2", "space_group": "I4/mmm", "property": "electric field gradients and quadrupole couplings", "method": {"name": "r²SCAN", "program": "our DFT code", "known_error": "In our tests on 74 crystals, 83 quadrupole couplings of various elements lay typically 10% from the measured ones, and within 25% four times in five, though small ones can be far off."}, "notes": ["The gradients are for atoms at rest. Vzz is the tensor's principal value of largest size. A coupling is the size of eQVzz/h, for the isotope's tabulated quadrupole moment Q (Stone, IAEA, INDC(NDS)-0833, 2021).", "Spin–orbit coupling is left out, which can move the gradients at and beside Sb. In our tests it moved some heavy elements' by next to nothing, and Bi's in Bi₂Se₃ by over half.", "The gradient at Ni is less sure than the known error says. In our repeats of gradients over 0.3 × 10²¹ V/m² that passed our other checks, our DFT code's and VASP's sizes differed by over a quarter at 17 of 48 sites of Ni and 12 of 44 of Ir, against 4% of all others."], "caution": "Some of these results are doubtful; see the notes after them.", "structure": {"cell": {"a": 4.344, "c": 10.697}, "sites": [["Ca", "2a", 0, 0, 0], ["Ni", "4d", 0, 0.5, 0.25], ["Sb", "4e", 0, 0, 0.3638]], "relaxed_in": "r²SCAN", "starting_structure": "a calculated one from the Open Quantum Materials Database"}, "values": {"sites": {"Ca": {"Vzz_1e21_V_per_m2": -0.49, "asymmetry": 0.0, "isotope": "43Ca", "quadrupole_coupling_size_MHz": 0.484, "highest_NQR_line_MHz": 0.104}, "Ni": {"Vzz_1e21_V_per_m2": 0.98, "asymmetry": 0.0, "isotope": "61Ni", "quadrupole_coupling_size_MHz": 3.85, "highest_NQR_line_MHz": 1.93}, "Sb": {"Vzz_1e21_V_per_m2": 20.4, "asymmetry": 0.0, "Vzz_axis": "along c", "isotope": "121Sb", "quadrupole_coupling_size_MHz": 267, "highest_NQR_line_MHz": 80.2}}}, "ground_state": {"method": "r²SCAN", "program": "our DFT code", "energy_above_hull_meV_per_atom": 35, "magnetic_order": "none"}, "notes_on_the_results": {"notes": ["By Löwdin's projections, Sb's p orbital along the axis of Vzz holds 1.10 electrons, and the two across it 1.34 each on average. These counts move charge from anions to cations, so they compare only between sites with like neighbours, and to about 0.03 electron. In our tests such counts followed large changes of a gradient, but not always those of about 10%.", "At Ca and Ni, a coarser mesh of k-points may change the gradient by up to a quarter, or by 0.04 × 10²¹ V/m² where it is small.", "The remaining notes are on the crystal's structure and ground state.", "Another structure of this formula, one from Alexandria in space group P4/nmm, lies 22 meV per atom below the crystal."]}, "run_times": {"this_property": ["Our DFT code, r²SCAN single point with electric field gradients, 2 runs (5 atoms): 28 s (1,944 k-points) and 47 s (4,000 k-points) on 4 vCPUs (Intel Xeon).", "Our DFT code, r²SCAN single point (5 atoms, 864 k-points): 21 s on 4 vCPUs (Intel Xeon).", "Together these used 6.4 vCPU-minutes."]}}